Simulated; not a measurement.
{"formula": "NaCdInCl4", "space_group": "P2_1/m", "property": "orbital make-up of the electronic states", "method": {"name": "r²SCAN+rVV10, with Löwdin's projections of the states", "program": "our DFT code", "known_error": "In our tests on 61 crystals, our DFT code and VASP agreed within 0.05 eV on a centre and 1 point on a share nine times in ten, but another choice of orbitals often changes a share by 10 to 60% of itself, and typically moves a centre by 0.1 eV, or by 0.3 for an early metal's d and 0.7 for a metal's p."}, "notes": ["Our DFT code projects the states on free atoms' orbitals, made orthogonal by Löwdin's method, and our own script averages over energy, so counts and shares are approximate.", "A shell's centre is the mean energy of the middle 80% of its filled states, over all its element's atoms, and its marks are the means around their 10% and 90% points. Its count includes its share of the bonds, so a formally empty shell has one too.", "In our tests against measurement (in arXiv:1505.05245 and arXiv:2007.11150), r²SCAN put the d states of Zn and Cd 1.6 to 3.2 eV too high.", "Energies are from the valence-band top, and states are counted down to −17 eV. A shell may have gaps between its marks, so its centre is a mean and needn't be a level. Weight in a distant band can pull a mark far out, and the centre too.", "The shares of the highest filled and the lowest empty state are means over any states that are degenerate with them. Those within 0.3 eV can differ, since a flatter band nearby can outweigh that state.", "These states are calculated without spin–orbit coupling, which would split In 5p.", "The remaining notes are on the crystal's structure and ground state.", "The gap of a halide in r²SCAN+rVV10 is typically 25 to 35% too narrow, by our tests."], "caution": "Some of these results are doubtful; see the notes after them.", "structure": {"cell": {"a": 6.898, "b": 6.97, "c": 8.415, "beta": 107.31}, "sites": [["Na", "2e", 0.2074, 0.25, 0.0546], ["Cd", "2e", 0.7555, 0.25, 0.1743], ["In", "2e", 0.2355, 0.25, 0.5469], ["Cl", "2e", 0.5067, 0.25, 0.8963], ["Cl", "2e", 0.5534, 0.25, 0.3704], ["Cl", "4f", -0.0138, 0.4916, 0.7805]], "relaxed_in": "r²SCAN+rVV10", "starting_structure": "a calculated one from the Alexandria database"}, "values": {"filled_shells": {"Cd 4d": {"electrons_per_atom": 10.0, "centre_eV": -7.69, "lower_mark_eV": -7.8, "upper_mark_eV": -7.0}, "In 5s": {"electrons_per_atom": 1.9, "centre_eV": -1.82, "lower_mark_eV": -4.4, "upper_mark_eV": -0.2}, "In 5p": {"electrons_per_atom": 0.7, "centre_eV": null, "lower_mark_eV": null, "upper_mark_eV": -2.0}, "Cl 3p": {"electrons_per_atom": 5.6, "centre_eV": -2.33, "lower_mark_eV": -3.9, "upper_mark_eV": -1.4}}, "shares_within_0.3_eV_of_the_valence_band_top_percent": {"In 5s": 50, "Cl 3p": 46, "Cd 4d": 1, "In 5p": 1, "the rest": 3}, "shares_within_0.3_eV_of_the_conduction_band_bottom_percent": {"In 5p": 45, "Cl 3p": 15, "In 5s": 1, "the rest": 40}, "shares_of_the_highest_filled_state_percent": {"Cl 3p": 52, "In 5s": 46, "Cd 4d": 1, "In 5p": 1, "the rest": 1}, "shares_of_the_lowest_empty_state_percent": {"In 5p": 28, "Cl 3p": 14, "the rest": 58}}, "ground_state": {"method": "r²SCAN+rVV10", "program": "our DFT code", "energy_above_hull_meV_per_atom": 100, "magnetic_order": "none"}, "notes_on_the_results": {"notes": ["Part of In 5p lies far down, among the s bands, which pull its lower mark down to −14.7 eV, and can pull its centre too, which comes out at −5.29 eV, so neither is given as a value.", "The rest of the states lies in shells that aren't named, such as most elements' outer s, or in no orbital, as between the atoms. At the conduction-band bottom it is so large that the named shells are a poor description. Most metals' empty p shells aren't projected on, so their neighbours' counts and shares take in part of that weight."]}, "run_times": {"this_property": ["Our DFT code, r²SCAN+rVV10 single point with density of states (14 atoms, 48 k-points, 504-point k-mesh for the density of states): 51 s on 16 vCPUs (Intel Xeon)."]}}